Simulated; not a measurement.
{"formula": "Au12Zn3In", "space_group": "P4/mmm", "property": "plasma frequency and Fermi velocity", "method": {"name": "r²SCAN", "program": "The DFT code and BoltzTraP2 26.3.1", "known_error": "In our tests on 28 metals, its plasma frequencies missed the measured ones by 13% in the median and were mostly too high, most of all in the magnets Fe and FeSn, at 1.7 and 2.6 times the measured."}, "notes": ["BoltzTraP2 interpolated the bands from 3312 irreducible k-points. The sums over the Fermi surface are at 300 K, without spin–orbit coupling. The plasma frequency is Drude's, unscreened. All electrons are taken to have one mean free path λ, which isn't calculated. Correlations that make electrons heavier are left out."], "values": {"plasma_frequency_eV": 7.19, "rms_fermi_velocity_1e5_m_per_s": 10.4, "resistivity_times_mean_free_path_1e-16_ohm_m2": 10.4, "lowest_plasma_frequency_eV": 6.53, "highest_plasma_frequency_eV": 7.49, "resistivity_times_mean_free_path_along_best_axis_1e-16_ohm_m2": 9.75, "resistivity_times_mean_free_path_along_worst_axis_1e-16_ohm_m2": 11.9}, "structure": {"cell": {"a": 4.111, "c": 16.195}, "sites": [["Au", "1a", 0, 0, 0], ["Au", "1b", 0, 0, 0.5], ["Au", "2g", 0, 0, 0.2436], ["Au", "4i", 0, 0.5, 0.1219], ["Au", "4i", 0, 0.5, 0.3665], ["Zn", "1c", 0.5, 0.5, 0], ["Zn", "2h", 0.5, 0.5, 0.2453], ["In", "1d", 0.5, 0.5, 0.5]], "relaxed_in": "r²SCAN", "starting_structure": "a calculated one from the Alexandria database"}, "ground_state": {"method": "r²SCAN", "program": "dft", "energy_above_hull_meV_per_atom": 29, "magnetic_order": "none"}, "notes_on_the_results": {"notes": ["The plasma frequency is 7.49 eV in the ab plane and 6.53 along c, with a root mean square of 7.19. On their own k-mesh, these sums have 0.31 states per eV and atom at the Fermi level.", "The resistivity times λ is 9.75 × 10⁻¹⁶ Ω m² in the ab plane and 11.9 along c, with a harmonic mean of 10.4."]}, "run_times": {"this_property": ["r²SCAN single point with band energies, 17 runs (16 atoms, 196 k-points): from 16 s (bands at 40 k-points) to 71 s (bands at 552 k-points) on 16 vCPUs (Intel Xeon), summing to 14 min.", "BoltzTraP2, band interpolation and Boltzmann transport, 5 runs (16 atoms, 9 bands): from 8 s (40 irreducible k-points) to 21 s (1,224 irreducible k-points) on 4 vCPUs (AMD EPYC), summing to 66 s.", "BoltzTraP2, band interpolation and Boltzmann transport (16 atoms, 9 bands, 3,312 irreducible k-points): 64 s on 32 vCPUs (AMD EPYC).", "Together these used 4.4 vCPU-hours."]}}